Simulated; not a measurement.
{"formula": "NaPa(AsO4)2", "space_group": "I-4m2", "property": "electric field gradients and quadrupole couplings", "method": {"name": "r²SCAN", "program": "dft", "known_error": "In our tests on 74 crystals, 83 quadrupole couplings of various elements lay typically 10% from the measured ones, and within 25% four times in five, though small ones can be far off."}, "notes": ["The gradients are for atoms at rest. Vzz is the tensor's principal value of largest size. A coupling is the size of eQVzz/h, for the isotope's tabulated quadrupole moment Q (Stone, IAEA, INDC(NDS)-0833, 2021). A site's number counts its element's sites in the structure's order. The gradients are calculated with harder PAW data than usual, which can change the gradients at elements other than Pa by about a tenth.", "Spin–orbit coupling is left out, which can move the gradients at and beside Pa. In our tests it moved some heavy elements' by next to nothing, and Bi's in Bi₂Se₃ by over half.", "The remaining notes are on the crystal's structure and ground state.", "Few compounds of Pa have been made, so a missing competing phase is likelier than usual.", "Where empty 5f levels set the gap, that in r²SCAN can be far narrower than a hybrid functional's, and we haven't tested it against measurement.", "With spin–orbit coupling a gap in r²SCAN is usually too narrow, so it needn't be nearer the real one than the gap without."], "structure": {"cell": {"a": 7.062, "c": 6.266}, "sites": [["Na", "2a", 0, 0, 0], ["Pa", "2c", 0, 0.5, 0.25], ["As", "2b", 0, 0, 0.5], ["As", "2d", 0, 0.5, 0.75], ["O", "8i", 0.191, 0, 0.6615], ["O", "8i", 0.3216, 0, 0.0699]], "relaxed_in": "r²SCAN", "starting_structure": "a calculated one from the Alexandria database"}, "values": {"sites": {"Na": {"Vzz_1e21_V_per_m2": 0.89, "asymmetry": 0.0, "isotope": "23Na", "quadrupole_coupling_size_MHz": 2.24, "highest_NQR_line_MHz": 1.12}, "Pa": {"Vzz_1e21_V_per_m2": -22.3, "asymmetry": 0.0, "Vzz_axis": "along c"}, "As1": {"Vzz_1e21_V_per_m2": 0.0}, "As2": {"Vzz_1e21_V_per_m2": -5.95, "asymmetry": 0.0, "isotope": "75As", "quadrupole_coupling_size_MHz": 44.7, "highest_NQR_line_MHz": 22.4}, "O1": {"Vzz_1e21_V_per_m2": 13.3, "asymmetry": 0.0, "isotope": "17O", "quadrupole_coupling_size_MHz": 8.26, "highest_NQR_line_MHz": 2.48}, "O2": {"Vzz_1e21_V_per_m2": 11.2, "asymmetry": 0.17, "isotope": "17O", "quadrupole_coupling_size_MHz": 6.95, "highest_NQR_line_MHz": 2.07}}}, "ground_state": {"method": "r²SCAN", "program": "dft", "energy_above_hull_meV_per_atom": 0, "magnetic_order": "none"}, "notes_on_the_results": {"notes": ["At As1, Vzz is under 0.005 in size, and is counted as zero."]}, "run_times": {"this_property": ["r²SCAN single point with electric field gradients (12 atoms, 256 k-points, 800 eV cutoff): 30 s on 4 vCPUs (AMD EPYC)."]}}